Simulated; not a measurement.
{"formula": "HfTaNi6", "space_group": "P-6m2", "property": "relaxed structure and formation energy", "method": {"name": "r²SCAN", "program": "dft", "known_error": "On alloys and other crystals with few anions or none in our tests, it missed measured formation enthalpies by 0.05 eV per atom and volumes by 1.5% on average. Its competing phases and elements may have used any of our builds. Put on one zero, their energies agreed within 0.13 meV per atom in nine of ten, but about one magnetic run in fifty ended in another state."}, "notes": ["A learned potential took the relaxation's first steps, and DFT finished it. No distortion of lower symmetry was looked for, except any that an order of spins or orbitals brings, so the crystal may be unstable against one.", "The values with spin–orbit coupling rest on a further run, with no atom moved. All the others leave it out.", "The hull is built from a list of measured and predicted phases of these elements, in the same method. Most of those were relaxed by a learned potential and then loosely by DFT, which in a few left the potential's cell as it was.", "In our tests the cohesive energies of 22 transition metals missed by 0.4 eV per atom on average, and a compound carries its elements' errors in proportion.", "The states at the Fermi level are averaged over about 0.1 eV.", "A label such as Ni1 counts that element's sites, in the structure's order.", "The formation energy is relative to hcp Hf, bcc Ta and ferromagnetic fcc Ni.", "Our list of phases has no other structure of this formula, so none was compared."], "structure": {"cell": {"a": 5.156, "c": 4.26}, "sites": [["Hf", "1a", 0, 0, 0], ["Ta", "1d", "1/3", "2/3", 0.5], ["Ni", "3j", 0.5047, 0.4953, 0], ["Ni", "3k", 0.8246, 0.1754, 0.5]], "relaxed_in": "r²SCAN", "before_relaxation": {"source": "a calculated one, made by putting other elements into a structure from the Materials Project or the Crystallography Open Database and relaxing it with the learned potential PET-OMat", "space_group": "P-6m2", "cell": {"a": 5.188, "c": 4.297}, "sites": [["Hf", "1a", 0, 0, 0], ["Ta", "1d", "1/3", "2/3", 0.5], ["Ni", "3j", 0.5046, 0.4954, 0], ["Ni", "3k", 0.825, 0.175, 0.5]]}}, "values": {"formation_energy_eV_per_atom": -0.407, "energy_above_hull_meV_per_atom": 14, "cohesive_energy_eV_per_atom": 5.69, "band_gap_eV": 0.0, "states_at_fermi_level_per_eV_per_atom": 0.4, "unenhanced_sommerfeld_coefficient_mJ_per_K2_per_mol_of_atoms": 0.93, "density_g_per_cm3": 12.05, "volume_Å3_per_atom": 12.26, "magnetic_order": "none", "formation_energy_with_spin_orbit_eV_per_atom": -0.412, "band_gap_with_spin_orbit_eV": 0.0, "states_at_fermi_level_with_spin_orbit_per_eV_per_atom": 0.4, "dimensions_of_bonding": 3, "is_polar": false, "nearest_neighbours_Å": {"Ni–Ni": 2.44, "Hf–Ni": 2.58, "Ta–Ni": 2.58}, "neighbours": {"Hf": "12 Ni (6 at 2.58 and 6 at 2.64 Å) [anticuboctahedron]", "Ta": "12 Ni (6 at 2.58 and 6 at 2.62 Å) [anticuboctahedron]", "Ni1": "8 Ni (2 at 2.51, 4 at 2.56 and 2 at 2.65 Å), 2 Hf at 2.58 Å and 2 Ta at 2.62 Å [anticuboctahedron]", "Ni2": "8 Ni (2 at 2.44, 4 at 2.56 and 2 at 2.71 Å), 2 Ta at 2.58 Å and 2 Hf at 2.64 Å [anticuboctahedron]"}, "shortest_distances_of_other_pairs_Å": {"Hf–Ta": 3.66}, "lowest_mixture_of_other_formulas": [{"formula": "TaNi3", "space_group": "I4/mmm", "share_of_atoms": 0.5, "formation_energy_eV_per_atom": -0.341, "structure_is_from": "the Materials Project"}, {"formula": "HfNi3", "space_group": "P6_3/mmc", "share_of_atoms": 0.5, "formation_energy_eV_per_atom": -0.501}], "energy_above_that_mixture_meV_per_atom": 14}, "notes_on_the_results": {"notes": ["The relaxed crystal is itself among the listed phases, one from Alexandria.", "No lower state came from starting with parallel spins."]}, "run_times": {"relaxation_and_ground_state": ["The learned potential PET-OMat, first guess at the structure, which DFT may not use (8 atoms): 8 s on 4 vCPUs (AMD EPYC).", "r²SCAN single point, 5 runs (8 atoms): from 8 s (392 k-points, light settings) to 16 s (392 k-points, spin-polarised, light settings) on 4 vCPUs (AMD EPYC), summing to 62 s.", "r²SCAN relaxation (8 atoms, 441 k-points, 5 steps): 15 s on 4 vCPUs (AMD EPYC).", "r²SCAN single point with band energies (8 atoms, 576 k-points, bands at 209 k-points): 20 s on 4 vCPUs (AMD EPYC).", "r²SCAN single point with density of states (8 atoms, 252 k-points, 2,016-point k-mesh for the density of states): 20 s on 4 vCPUs (AMD EPYC).", "r²SCAN+SOC single point with density of states (8 atoms, 252 k-points, 2,016-point k-mesh for the density of states): 29 s on 16 vCPUs (AMD EPYC).", "Together these used 16 vCPU-minutes."]}}